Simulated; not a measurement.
{"formula": "Ba2Ag3AlSn4", "space_group": "P-4m2", "property": "Mössbauer parameters", "of": {"nucleus": "119Sn"}, "method": {"name": "r²SCAN", "program": "dft", "known_error": "In our tests its isomer shifts missed 27 measured ones by 0.12 mm/s on average, and its splittings were typically a quarter off, and too large for tin(II)."}, "notes": ["The parameters are for atoms at rest. Velocities are for the γ ray of 23.87 keV. The splitting has the sign of eQVzz, for the excited level's tabulated quadrupole moment Q of −132 mb (Stone, IAEA, INDC(NDS)-0833, 2021). A site's number counts its element's sites in the structure's order.", "The isomer shift is against CaSnO₃ or SnO₂, from the density at the nucleus by a straight line that is fitted to the measured shifts of 27 sites. How well it ranks similar crystals hasn't been tested.", "Spin–orbit coupling is left out, which can move the gradients at and beside Sn. In our tests it moved some heavy elements' by next to nothing, and Bi's in Bi₂Se₃ by over half."], "structure": {"cell": {"a": 4.7, "c": 12.071}, "sites": [["Ba", "2g", 0, 0.5, 0.2464], ["Ag", "1a", 0, 0, 0], ["Ag", "2g", 0, 0.5, 0.638], ["Al", "1b", 0.5, 0.5, 0], ["Sn", "1c", 0.5, 0.5, 0.5], ["Sn", "1d", 0, 0, 0.5], ["Sn", "2g", 0, 0.5, 0.8686]], "relaxed_in": "r²SCAN", "starting_structure": "a calculated one from the Alexandria database"}, "values": {"sites": {"Sn1": {"isomer_shift_mm_per_s": 2.23, "quadrupole_splitting_mm_per_s": 1.55, "Vzz_1e21_V_per_m2": -18.7, "asymmetry": 0, "Vzz_axis": "along c"}, "Sn2": {"isomer_shift_mm_per_s": 2.24, "quadrupole_splitting_mm_per_s": 1.53, "Vzz_1e21_V_per_m2": -18.5, "asymmetry": 0, "Vzz_axis": "along c"}, "Sn3": {"isomer_shift_mm_per_s": 1.87, "quadrupole_splitting_mm_per_s": -0.33, "Vzz_1e21_V_per_m2": 4.02, "asymmetry": 0.11, "Vzz_axis": "at right angles to c"}}, "mean_isomer_shift_mm_per_s": 2.06}, "ground_state": {"method": "r²SCAN", "program": "dft", "energy_above_hull_meV_per_atom": 15, "magnetic_order": "none"}, "notes_on_the_results": {"notes": ["By Löwdin's projections, Sn1's valence shell holds 1.54 s and 2.85 p electrons, of which the p orbital along the axis of Vzz holds 1.15 electrons, and the two across it 0.85 each on average; Sn2's valence shell holds 1.55 s and 2.83 p electrons, of which the p orbital along the axis of Vzz holds 1.14 electrons, and the two across it 0.85 each on average; Sn3's valence shell holds 1.35 s and 3.09 p electrons, of which the p orbital along the axis of Vzz holds 0.93 electrons, and the two across it 1.08 each on average. These counts move charge from anions to cations, so they compare only between sites with like neighbours, and to about 0.03 electron. In our tests such counts followed large changes of a gradient, but not always those of about 10%. In a few test crystals an s electron was worth about +3.6 mm/s of shift, and a p electron −0.4."]}, "run_times": {"this_property": ["r²SCAN single point with electric field gradients, 2 runs (10 atoms): 19 s (726 k-points) and 29 s (1,568 k-points) on 16 vCPUs (AMD EPYC).", "r²SCAN single point (10 atoms, 324 k-points): 42 s on 4 vCPUs (AMD EPYC).", "Together these used 16 vCPU-minutes."]}}